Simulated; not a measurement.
{"formula": "Ce3AmV4O16", "space_group": "P-4m2", "property": "magnetic ground state among collinear orders", "method": {"name": "r²SCAN+U (U = 1 eV on Ce and 1 eV on V)", "program": "dft", "known_error": "On oxides and halides of Ce and uranium we have tested it on only two measured magnets, which are too few to give its error."}, "notes": ["The moments are spins alone, and a site's is that within a sphere whose radius is about 0.4 of its atom's shortest bond.", "A label such as Ce1 counts that element's sites, in the structure's order.", "The values with spin–orbit coupling rest on a further run, with no atom moved and the spins started along c. All the others leave it out. A small change in Ce's spin doesn't show that the coupling matters little.", "The polarisation is averaged over about 0.1 eV.", "Nearly all the compounds of Am from which the hull is built are copies of like elements' compounds, so a missing competing phase is likelier than usual.", "A partly filled 5f shell has several states in r²SCAN, and a calculation can end in one that is up to 0.1 eV per atom above the lowest, with another gap and another ranking of the magnetic orders. In our tests against measurement, r²SCAN bound trivalent americium too weakly, by about 0.8 eV for each Am atom, and tetravalent by 0.4. So it can make americium divalent where it really isn't.", "The moments on americium are the spins alone, without the orbital moment. In trivalent americium, the usual kind, the orbital moment cancels the spin, so americium may really have no moment."], "caution": "Some of these results are doubtful; see the notes after them.", "structure": {"cell": {"a": 7.37, "c": 6.485}, "sites": [["Ce", "1a", 0, 0, 0], ["Ce", "2g", 0, 0.5, 0.2495], ["Am", "1c", 0.5, 0.5, 0.5], ["V", "1b", 0.5, 0.5, 0], ["V", "1d", 0, 0, 0.5], ["V", "2g", 0, 0.5, 0.7487], ["O", "4j", 0.1786, 0, 0.6684], ["O", "4j", 0.3211, 0, 0.0821], ["O", "4k", 0.1794, 0.5, 0.581], ["O", "4k", 0.3208, 0.5, 0.1683]], "relaxed_in": "r²SCAN+U (U = 1 eV on Ce and 1 eV on V)", "starting_structure": "a guess, made by putting other elements into another crystal's structure, with its cell estimated from like compounds, by learned potentials and a fit to DFT's volumes"}, "values": {"magnetic_order": "ferromagnetic", "kind_of_order_is_decided_in_this_method": false, "net_moment_μB_per_formula_unit": 9.0, "magnetisation_T": 0.3, "site_moments_μB": {"Ce1": 0.89, "Ce2": 0.89, "Am": 5.57, "V3": 0.05}, "spin_polarisation_at_fermi_level_percent": 100, "whole_band_gap_of_the_insulating_spin_eV": 3.58, "with_spin_orbit": {"sizes_of_spin_moments_μB": {"Ce": 0.89, "Am": 5.35}, "net_spin_moment_μB_per_formula_unit": 8.8}, "without_it_on_the_same_k_points": {"sizes_of_spin_moments_μB": {"Ce": 0.89, "Am": 5.57}, "net_spin_moment_μB_per_formula_unit": 9.0}, "list_of_orders_from_another_structure_or_filling": [{"order": "spins opposed in none of the Am–Am pairs at 6.48 Å, all at 7.37 Å, half of the Ce1–Ce2 pairs at 4.02 Å and half of the Am–Ce2 pairs at 4.02 Å", "energy_meV_per_magnetic_atom": -25}, {"order": "spins opposed in all of the Am–Am pairs at 6.48 Å, all at 7.37 Å, half of the Ce1–Ce2 pairs at 4.02 Å and half of the Am–Ce2 pairs at 4.02 Å", "energy_meV_per_magnetic_atom": -24}, {"order": "spins opposed in all of the Am–Am pairs at 6.48 Å, none at 7.37 Å, half of the Ce1–Ce2 pairs at 4.02 Å and all of the Am–Ce2 pairs at 4.02 Å", "energy_meV_per_magnetic_atom": -12.7}, {"order": "parallel spins", "energy_meV_per_magnetic_atom": 0}, {"order": "Am opposed to Ce (spins opposed in none of the Am–Am pairs at 6.48 Å, none at 7.37 Å, none of the Ce1–Ce2 pairs at 4.02 Å and all of the Am–Ce2 pairs at 4.02 Å)", "energy_meV_per_magnetic_atom": 2.6}]}, "ground_state": {"method": "r²SCAN+U", "program": "dft", "energy_above_hull_meV_per_atom": 0}, "notes_on_the_results": {"notes": ["By their coarse meshes of k-points, the list's energies can be several meV off.", "The magnetic order is undecided, since the lowest states are too close to rank with confidence. One of them has a net moment of 7.1 μB per formula unit, and the values are for another.", "This is the lowest state found from 19 collinear starts. The list's distances and energies, per Ce or Am atom, are from rougher runs with fewer k-points, on the structure to which parallel spins first relaxed. With the two compared states relaxed and with the full k-points, the best other state (spins opposed in none of the Am–Am pairs at 6.48 Å, none at 7.37 Å, all of Ce1–Ce2 at 4.02 Å and none of Am–Ce2 at 4.02 Å) lies 1.3 meV per Ce or Am atom higher. The list leaves out further states, from +1.7 up.", "Parallel spins gain 27 meV per Ce or Am atom on leaving the crystal's symmetry, under which the electrons share a degenerate level's orbitals equally. That comes from filling some of those orbitals rather than others, together with the distortion, and mostly from the filling if the atoms hardly move.", "Spin–orbit coupling, which the search of orders leaves out, splits an f shell's levels by itself, so the real crystal may gain nothing by distorting.", "A distortion to a lower symmetry shifts atoms by up to 0.01 Å, which is averaged out in the structure that is given.", "The list is from before parallel spins gained 27 meV per Ce or Am atom, so its differences hold much of that gain, and aren't couplings of the spins.", "The electrons with a U may settle in several states, and this is the lowest that a search found in this cell. The moment on Ce is the spin alone, without the orbital moment, which opposes the spin and is usually larger. A run that starts from free atoms' orbitals, with high parallel spins, ends instead in another metallic state. Before DFT's relaxation, which may have begun from a structure that a learned potential had relaxed, that lies 18 meV per atom above the lowest state that a search of the orbitals finds.", "The ground state's Fermi level lies about 0.2 eV above a gap of about 0.4 eV, with 3 electrons between them for every 24 atoms, and less than 0.1 eV below a gap of about 0.4 eV, with 1 hole between them for every 24 atoms. It is a half-metal, with its gap in the minority spin. r²SCAN puts the filled 5f levels of americium too high and the empty ones too low, which can close a gap, and then makes its magnetic order and spin polarisation unreliable.", "The crystal comes out as a metal with its U, which suits insulators: a U favours moments, and an order of charges or orbitals that would open a gap can be missed."]}}